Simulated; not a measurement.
{"formula": "Tb(HCO2)3", "space_group": "R3m", "property": "Seebeck coefficient against doping and temperature", "of": {"carriers": "electrons"}, "method": {"name": "Boltzmann equation at a constant relaxation time, on HSE06's bands without spin–orbit coupling, as our own script fitted them to its levels and r²SCAN's", "program": "Our DFT code and BoltzTraP2 26.3.1", "known_error": "In our only tests with gaps over 1 eV in r²SCAN, on three oxides and TiCoSb, whose gaps reach 2.2 eV, it fell short of all 14 measured coefficients, typically by a third. Those tests were with spin–orbit coupling."}, "notes": ["BoltzTraP2 interpolated the bands from 166 k-points that symmetry leaves distinct, and misses further points near the edges by about 1 meV.", "Each mass is that of one parabolic band with as many electrons and the same conductivity or Seebeck coefficient.", "The values without an axis are for grains of all orientations side by side.", "While one sign of carrier conducts, the coefficient depends on how the relaxation time changes with energy, and not on its length. The second set of values has scattering in proportion to the density of states, which in doped crystals missed measurements by more, nearly always falling short, and sometimes had the wrong sign.", "Doping only moves the Fermi level in the static crystal's bands, which is crude at 10²¹ per cm³. Phonon drag and polarons are left out, and whether the crystal can be so doped or so heated isn't calculated.", "The remaining notes are on the crystal's structure and ground state.", "Tb is calculated as trivalent, with its 4f electrons held in the core, so their moment and levels are left out. Its PAW file is pslibrary's, regenerated with an added f projector that was set by agreement with VASP.", "Tb's filled 4f level can really lie above the anions' bands, and narrow the gap greatly.", "The gap in r²SCAN is usually too narrow, unless a real 4f level lies inside it."], "caution": "Some of these results are doubtful; see the notes after them.", "structure": {"cell": {"a": 10.377, "c": 3.968}, "sites": [["Tb", "3a", 0, 0, 0], ["H", "9b", 0.1614, 0.8386, 0.4752], ["C", "9b", 0.1797, 0.8203, 0.212], ["O", "9b", 0.1317, 0.8683, 0.9836], ["O", "9b", 0.2493, 0.7507, 0.1608]], "relaxed_in": "r²SCAN", "starting_structure": "a calculated one from the Materials Project"}, "values": {"net_doping_per_cm3": [1e+18, 1e+19, 1e+20, 1e+21], "seebeck_coefficient_microvolt_per_K": {"300 K": [-579, -381, -193, -59], "600 K": [-670, -472, -278, -110], "900 K": [-726, -527, -331, -152]}, "seebeck_coefficient_with_scattering_by_density_of_states_microvolt_per_K": {"300 K": [-526, -330, -149, -32], "600 K": [-617, -419, -226, -66], "900 K": [-667, -469, -274, -96]}, "seebeck_coefficient_by_axis_microvolt_per_K": {"a": {"300 K": [-580, -382, -194, -60], "600 K": [-672, -474, -280, -113], "900 K": [-729, -530, -334, -155]}, "c": {"300 K": [-576, -378, -191, -56], "600 K": [-666, -468, -273, -104], "900 K": [-717, -519, -323, -141]}}, "conductivity_over_relaxation_time_1e18_per_ohm_m_s": {"300 K": [0.022, 0.22, 2.2, 20], "600 K": [0.021, 0.21, 2.1, 19], "900 K": [0.02, 0.2, 2.0, 18]}, "conductivity_over_relaxation_time_by_axis_1e18_per_ohm_m_s": {"a": {"300 K": [0.024, 0.24, 2.4, 22], "600 K": [0.023, 0.23, 2.3, 21], "900 K": [0.022, 0.22, 2.1, 20]}, "c": {"300 K": [0.019, 0.19, 1.9, 16], "600 K": [0.018, 0.18, 1.8, 16], "900 K": [0.016, 0.16, 1.6, 14]}}, "fermi_level_above_the_conduction_band_bottom_eV": {"300 K": [-0.11, -0.05, 0.02, 0.17], "600 K": [-0.27, -0.15, -0.03, 0.16], "900 K": [-0.46, -0.28, -0.1, 0.13]}, "conductivity_mass_in_electron_masses": {"300 K": [1.3, 1.3, 1.3, 1.4], "600 K": [1.3, 1.3, 1.3, 1.5], "900 K": [1.4, 1.4, 1.4, 1.6]}, "seebeck_mass_in_electron_masses": {"300 K": [1.9, 1.9, 2.0, 2.0], "600 K": [2.0, 2.0, 2.0, 2.0], "900 K": [2.0, 2.0, 2.0, 2.1]}, "highest_power_factor_over_relaxation_time_1e10_W_per_m_K2_s": {"300 K": 9.1, "600 K": 24, "900 K": 42}, "doping_at_that_power_factor_per_cm3": {"300 K": 2e+20, "600 K": 6e+20, "900 K": 1e+21}, "seebeck_coefficient_at_that_power_factor_microvolt_per_K": {"300 K": -136, "600 K": -139, "900 K": -152}, "gap_of_these_bands_eV": 5.89}, "ground_state": {"method": "r²SCAN", "program": "our DFT code", "energy_above_hull_meV_per_atom": 128, "magnetic_order_without_4f_moments": "none"}, "notes_on_the_results": {"notes": ["The bands are r²SCAN's, corrected by a fit to HSE06's own levels at 60 k-points. Near the edges the fit misses a point that is left out of it by about 2 meV, on average.", "The bands have a gap of 5.89 eV, against a gap of 4.58 eV in r²SCAN. The 4f electrons of Tb are held in the core. That leaves out their moments, which would scatter the carriers, and their levels, which may lie in the gap and trap them.", "Within 0.3 eV of their bottom, the conduction bands have minima at the zone-boundary point k = (0, 1, 0.5) (one valley, shared by 2 bands). Here k is in the reciprocal axes of the conventional cell. Valleys with a barrier of under 15 meV between them count as one.", "These bands leave out spin–orbit coupling, which our DFT code can't give with the PAW files that we made to hold 4f in the core. It would change the coefficient wherever it splits or moves a band's edge, and may well split the electrons', which several bands share. In VASP's r²SCAN, the bands have a gap of 4.57 eV with it, and a gap of 4.57 eV without.", "The highest power factor is sought among the dopings of 10¹⁷ to 10²¹ per cm³ that give the coefficient the carriers' own sign, and leave the Fermi level within 0.5 eV of the gap. At 900 K it is still rising at one of those limits."]}, "run_times": {"this_property": ["Our DFT code, r²SCAN single point with band energies, 4 runs (13 atoms, 112 k-points): from 7 s (bands at 5 k-points) to 21 s (bands at 133 k-points) on 4 vCPUs (Intel Xeon), summing to 48 s.", "Gaussian-process model of a hybrid's correction to the bands, 3 runs: 1 to 2 s each on 4 vCPUs (AMD EPYC), summing to 5 s.", "Our DFT code, HSE06 single point with band energies, 2 runs (13 atoms, 54 k-points, light settings): 66 s (bands at 20 k-points) and 98 s (bands at 28 k-points) on 16 vCPUs (Intel Xeon).", "BoltzTraP2, band interpolation and Boltzmann transport (13 atoms, 9 bands, 166 irreducible k-points): 8 s on 4 vCPUs (AMD EPYC).", "BoltzTraP2, band interpolation and search for valleys (13 atoms, 9 bands, 166 irreducible k-points): 5 s on 4 vCPUs (AMD EPYC).", "Together these used 48 vCPU-minutes."]}}